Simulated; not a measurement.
{"title": "On amorphous Al₂O₃ with 7.2 F per nm², Si(CH₃)₄ hands one CH₃ to one Al atom, and leaves with one of the surface's halogen atoms", "sort": "barrier of a ligand exchange", "process": "A model of a step in thermal atomic layer etching. Materials and reagents are varied systematically, so this pair needn't be a known or workable etch.", "equation": "F* + Si(CH₃)₄ → CH₃* + SiF(CH₃)₃", "notation": "A star marks what is bound to the surface. Each gas is the one written molecule, though some would condense or form dimers, as those of Al and Ga do strongly.", "surface": "amorphous Al₂O₃ with 7.2 F per nm². The reacting atom is one of the top Al atoms, chosen for its bonds to F. It starts with 2 O and 2 F as neighbours, of which 1 F is terminal. Only paths that hand the ligand to that atom were searched.", "series": [{"series": "On fluorides and fluorinated surfaces, Si(CH₃)₄ hands one CH₃ to a metal atom, and leaves with one of the surface's halogen atoms", "what_changes": "the surface", "here": "amorphous Al₂O₃ with 7.2 F per nm²"}, {"series": "On surfaces of Al₂O₃ that end in a halide, Si(CH₃)₄ hands one CH₃ to a metal atom, and leaves with one of the surface's halogen atoms", "what_changes": "the face or the site", "here": "amorphous Al₂O₃ with 7.2 F per nm²"}, {"series": "On amorphous Al₂O₃ with 7.2 F per nm², a reagent hands one CH₃ to one Al atom, and leaves with one of the surface's halogen atoms", "what_changes": "the reagent", "here": "Si(CH₃)₄"}, {"series": "On amorphous Al₂O₃ with 7.2 F per nm², Si(CH₃)₃L hands one L to one Al atom, and leaves with one of the surface's halogen atoms", "what_changes": "the ligand L", "here": "CH₃"}, {"series": "On amorphous Al₂O₃ with 7.2 F per nm², SiL₄ hands one L to one Al atom, and leaves with one of the surface's halogen atoms", "what_changes": "the ligand L", "here": "CH₃"}], "method": {"slab": "The slab was cut from a glass that the learned potential PET-MAD-S 1.6 quenched from the melt, and that r²SCAN+rVV10 relaxed to zero stress. Its lower part is held, and carries three split water molecules. That potential placed the water, and annealed the slab, and r²SCAN+rVV10 then chose among several forms. The top's F atoms took the places of the hydroxyls from four split water molecules. A search with that potential then led to a lower form of its top, which DFT confirmed and relaxed. For this record DFT relaxed all but the 52 held atoms of the slab's 103 (Al₃₆H₆O₅₃F₈), in a periodic cell of 10.36 by 10.70 Å at 90° (1.11 nm²) that is 30 Å high.", "dft": "Plane-wave PAW DFT in our DFT code, with a cutoff of 570 eV (around which the plane waves fade out), the Γ point alone, Gaussian smearing of 0.02 eV and a dipole correction. Each gas is one molecule in a box, at the same cutoff. Structures were converged on r²SCAN+rVV10's own forces, to 0.03 eV/Å unless a doubt says otherwise, by our optimiser, in which a learned potential only chooses the next point. Each energy is then a single point with a search for lower electronic states, magnetic ones included. The values in HSE06-D3(BJ), rev-vdW-DF2, RPBE and ωB97M-V are such single points on r²SCAN+rVV10's structures, and not those methods' own minima or saddles. RPBE has no dispersion term, so can put a state that dispersion binds, as it does a large adsorbed molecule, far too high. VASP 6.6.1 repeated r²SCAN+rVV10's single points, with its own PAW datasets and a cutoff of 600 eV.", "search": "Paths were searched with the potential PET-MAD (PET-MAD-S 1.6, learned from r²SCAN without spin), with D3(BJ) added. From 52 choices of reacting atoms it relaxed 217 poses with the bonds half made, tried to climb from 32 of them to saddles, and drove the bonds from 20 other starts, and found 45 paths, repeats included. The choices were of these sorts: Si goes to a terminal F of the same Al atom; Si goes to a terminal F that isn't bonded to that Al atom; Si goes to a bridging F of the same Al atom; Si goes to a bridging F that isn't bonded to that Al atom. 4 of the lowest paths were then tried in DFT. The record gives one that runs downhill from the gas if there is one, and otherwise the lowest, preferring those without side reactions. Each saddle has a negative curvature in DFT, and was followed down on both sides. A lower path, or another reaction altogether, may exist. Any barrier between the gas and the path's start wasn't searched for in DFT. Where a path's products lie above its saddle, it was ranked mostly by their energy in the potential. The potential also searched for deeper bound states, from about 30 starts in which the ligand had already passed. In r²SCAN+rVV10, none had a rise to the products over 0.1 eV above the path's largest.", "zero_point_terms": "They are harmonic, from the vibrations of 16 atoms at and around the reacting bonds, with all the others held. None is given for a value whose free molecule isn't wholly among those atoms.", "warnings": "The optimiser's points go through the program's interface for dynamics, which can warn of a trajectory's energy whenever the search jumps to an unrelated structure. A real change of electronic state at a given structure shows against its single point, and is then listed as a doubt."}, "known_errors": ["This sort missed our check against the temperatures at which chlorosilanes begin to exchange Cl for F on fluoride powders, which tests only an order. Over 14 cases, the path's highest point over the free reagent in r²SCAN+rVV10 put 16 of 22 like pairs (73%) in the measured order, where the mark was 75% and chance gives 50%. No other reagent or sort of surface was tested. Si(CH₃)₄, which doesn't react, lay above SiCl₄ on 5 of the 5 fluorides that have both values, where the mark was 5 of 6. No single step's measured barrier was found.", "A search with twice the effort and another seed led DFT to a highest saddle or a product over 0.1 eV lower in 8 of 28 repeated cases (by up to 1.19 eV), and to another sort of outcome in 3. On bare oxides alone, it found a lower one in 4 of 7. A finer k-mesh changed 14 cases' energies by 0.003 eV on average (0.4% of their mean size), and by at most 0.01.", "Molecules and crystals passed our check of the changes between like cases, against measured or tabulated enthalpies, which include the vibrations that these energies lack. r²SCAN+rVV10's mean errors, with their shares of the enthalpies' mean size, were 0.17 eV (5%) for 19 sublimations of halides, 0.10 eV (9%) for 13 gaseous dimers and adducts, 0.31 eV (33%) for 9 gas reactions that each exchange two to four F for Cl (half of it from InF₃ alone) and 0.33 eV (35%) for 4 reactions that form gaseous acetylacetonates. In the first two groups its values mostly lie above the enthalpies. On r²SCAN+rVV10's structures the four shares were 4, 8, 50 and 52% in HSE06-D3(BJ); 11, 10, 39 and 46% in rev-vdW-DF2; 43, 42, 41 and 53% in RPBE; 4, 5, 35 and 24% in ωB97M-V.", "Energies are electronic ones, extrapolated to no smearing, with no zero-point, thermal or entropy terms and no spin–orbit coupling. They hold for this slab and coverage, and the slab's size wasn't varied for this case."], "doubts": ["This is one patch of 1.1 nm² of one glass, whose sites differ from each other and from other patches'.", "Some of these results are doubtful; see the notes after them."], "reacting_bonds": {"site_and_mechanism": "Si goes to a bridging F that isn't bonded to that Al atom", "bonds_to_form": ["C105–Al84", "Si104–F85"], "bonds_to_break": ["Si104–C105"]}, "outcome": "One saddle was found on the path.", "values": [{"quantity": "barrier", "definition": "The energy of the saddle less that of the adsorbed complex. The path itself starts 0.67 eV above the latter, and no barrier between those two was calculated.", "eV": {"r²SCAN+rVV10": 1.44, "HSE06-D3(BJ)": 1.44, "rev-vdW-DF2": 1.31, "RPBE": 1.32, "ωB97M-V": 1.44, "r²SCAN+rVV10 in VASP": 1.45}, "agreement": "The slab's 4 methods with dispersion span 0.13 eV, or 9% of r²SCAN+rVV10's value.", "zero_point_term_to_add_eV": {"r²SCAN+rVV10": -0.03}}, {"quantity": "saddle's energy from the gas", "definition": "The energy of the saddle less that of the reactants apart. It's negative where the saddle lies below the gas's level.", "eV": {"r²SCAN+rVV10": 0.92, "HSE06-D3(BJ)": 0.88, "rev-vdW-DF2": 0.9, "RPBE": 1.77, "ωB97M-V": 0.89, "r²SCAN+rVV10 in VASP": 0.92}, "agreement": "The slab's 4 methods with dispersion agree on the sign, and span 0.04 eV, or 4% of r²SCAN+rVV10's value. RPBE, without dispersion, has the same sign as r²SCAN+rVV10."}, {"quantity": "reverse barrier", "definition": "The energy of the saddle less that of the path's end.", "eV": {"r²SCAN+rVV10": 1.0, "HSE06-D3(BJ)": 1.06, "rev-vdW-DF2": 0.98, "RPBE": 1.11, "ωB97M-V": 1.03, "r²SCAN+rVV10 in VASP": 0.99}, "agreement": "The slab's 4 methods with dispersion span 0.08 eV, or 8% of r²SCAN+rVV10's value.", "zero_point_term_to_add_eV": {"r²SCAN+rVV10": -0.01}}, {"quantity": "largest rise", "definition": "Each method's own largest rise from one state to a later one, between the reactants and the products, among the states that it calculated. In r²SCAN+rVV10 it's from the adsorbed complex to the saddle.", "eV": {"r²SCAN+rVV10": 1.44, "HSE06-D3(BJ)": 1.44, "rev-vdW-DF2": 1.31, "RPBE": 1.77, "ωB97M-V": 1.44, "r²SCAN+rVV10 in VASP": 1.45}, "agreement": "The slab's 4 methods with dispersion span 0.13 eV, or 9% of r²SCAN+rVV10's value.", "zero_point_term_to_add_eV": {"r²SCAN+rVV10": -0.03}}, {"quantity": "adsorption energy", "definition": "The energy of the adsorbed complex less that of the reactants apart. It's negative where the gas binds, before it reacts. Only places near the reacting sites were searched.", "eV": {"r²SCAN+rVV10": -0.52, "HSE06-D3(BJ)": -0.56, "rev-vdW-DF2": -0.4, "RPBE": 0.45, "ωB97M-V": -0.55, "r²SCAN+rVV10 in VASP": -0.53}, "agreement": "The slab's 4 methods with dispersion agree on the sign, and span 0.16 eV, or 31% of r²SCAN+rVV10's value. RPBE, without dispersion, has the opposite sign to r²SCAN+rVV10."}, {"quantity": "reaction energy", "definition": "The energy of the products apart less that of the reactants apart. It's negative where the step releases energy. The surface after was relaxed from this path's end, and may not be in its lowest form.", "eV": {"r²SCAN+rVV10": 0.61, "HSE06-D3(BJ)": 0.54, "rev-vdW-DF2": 0.47, "RPBE": 0.18, "ωB97M-V": 0.59, "r²SCAN+rVV10 in VASP": 0.63}, "agreement": "The slab's 4 methods with dispersion agree on the sign, and span 0.14 eV, or 23% of r²SCAN+rVV10's value. RPBE, without dispersion, has the same sign as r²SCAN+rVV10."}, {"quantity": "reaction energy before anything leaves", "definition": "The energy of the path's end less that of the reactants apart.", "eV": {"r²SCAN+rVV10": -0.09, "HSE06-D3(BJ)": -0.18, "rev-vdW-DF2": -0.08, "RPBE": 0.66, "ωB97M-V": -0.14, "r²SCAN+rVV10 in VASP": -0.08}, "agreement": "The slab's 4 methods with dispersion agree on the sign, and span 0.10 eV. RPBE, without dispersion, has the opposite sign to r²SCAN+rVV10."}, {"quantity": "desorption energy of what leaves", "definition": "The energy of the products apart less that of the path's end. It includes the surface's relaxation afterwards, and no barrier to it was searched for.", "eV": {"r²SCAN+rVV10": 0.69, "HSE06-D3(BJ)": 0.72, "rev-vdW-DF2": 0.54, "RPBE": -0.48, "ωB97M-V": 0.73, "r²SCAN+rVV10 in VASP": 0.71}, "agreement": "The slab's 4 methods with dispersion agree on the sign, and span 0.19 eV, or 28% of r²SCAN+rVV10's value. RPBE, without dispersion, has the opposite sign to r²SCAN+rVV10."}, {"quantity": "reaction energy once the surface has settled", "definition": "The same equation's energy, with the surface after in the lowest form that a separate search found for the ligand on that atom. It was relaxed by DFT, at a cutoff of 570 eV throughout, and no path to it was calculated. This record's doubts don't cover that form. In that form the metal atom has moved by 2.9 Å, and the value includes that.", "eV": {"r²SCAN+rVV10": 0.12, "rev-vdW-DF2": -0.04, "RPBE": -0.2, "HSE06-D3(BJ)": 0.15, "ωB97M-V": -0.01}, "agreement": "The slab's 4 methods with dispersion disagree on the sign, and span 0.19 eV, or 158% of r²SCAN+rVV10's value. RPBE, without dispersion, has the opposite sign to r²SCAN+rVV10."}], "notes": ["No rate is given, since the barrier or the vibrations that were calculated don't support one."], "states": {"about": "All of these are r²SCAN+rVV10's, unless a key names another method. An atom's number is its place in the cell, and a bonded neighbour is any atom within about 1.3 times the sum of the covalent radii, which at a saddle can be a mere contact. Energies count from the surface before the step, with any arriving gas far away. An imaginary wavenumber is from DFT's curvature along a direction that the optimiser's model gave, so its size is a lower limit. Stiff vibrations are the harmonic ones above 1300 cm⁻¹, of the atoms around the reacting bonds alone. A slab's gap and edges are those of the whole thin slab at its k-points, surface states and underside included, so they aren't the material's own. Where a molecule has no bound empty level, its LUMO is a state of its box. The dipole is the whole cell's, and is positive where its positive end is on top.", "in_order": [{"state": "the surface before the step", "is": "a minimum", "bonded_neighbours_Å": {"Al84": "F101 1.64, F100 1.75, O86 1.78, O87 1.80", "F85": "Al83 1.85, Al68 1.94"}, "bader_charges_e": {"Al84": 2.6, "F85": -0.9}, "gap_eV": {"r²SCAN+rVV10": 4.63, "HSE06-D3(BJ)": 5.66}, "band_edges_from_the_vacuum_eV": {"r²SCAN+rVV10": {"highest_filled": -8.27, "lowest_empty": -3.63}, "HSE06-D3(BJ)": {"highest_filled": -9.13, "lowest_empty": -3.47}}, "dipole_e_Å": -1.2}, {"state": "the arriving gas", "is": "a molecule of SiC₄H₁₂", "lengths_Å": {"Si104–C105": 1.87}, "stiff_vibrations_per_cm": [1454, 1456, 3019, 3096, 3097], "bonded_neighbours_Å": {"Si104": "C113 1.87, C117 1.87, C105 1.87, C109 1.87", "C105": "H106 1.09, H108 1.09, H107 1.09, Si104 1.87"}, "bader_charges_e": {"Si104": 2.94, "C105": -0.72}, "homo_lumo_gap_eV": {"r²SCAN+rVV10": 7.08, "HSE06-D3(BJ)": 7.36}}, {"state": "the adsorbed complex", "is": "a minimum off the path, the lowest that was found with the gas whole, which may lie at another site", "energy_eV": -0.52, "lengths_Å": {"Si104–C105": 1.88, "H106–Al63": 2.92, "H107–F103": 2.41}, "stiff_vibrations_per_cm": [1449, 1455, 3021, 3098, 3139], "bonded_neighbours_Å": {"Al63": "O77 1.76, O66 1.80, O48 1.83, O52 1.85, F100 2.08", "F103": "Al73 1.64", "Si104": "C109 1.87, C117 1.87, C113 1.88, C105 1.88", "C105": "H107 1.09, H108 1.09, H106 1.09, Si104 1.88", "H106": "C105 1.09", "H107": "C105 1.09"}, "bader_charges_e": {"Al63": 2.6, "F103": -0.88, "Si104": 2.94, "C105": -0.71, "H106": -0.03, "H107": 0.0, "sum over the atoms from the gas": 0.04}, "gap_eV": {"r²SCAN+rVV10": 3.97, "HSE06-D3(BJ)": 4.74}, "dipole_e_Å": -1.06}, {"state": "the path's start", "is": "a minimum", "energy_eV": 0.15, "lengths_Å": {"C105–Al84": 2.15, "Si104–F85": 3.21, "Si104–C105": 1.95}, "other_bonds_since_the_reactants": "Al75–F100 formed, and Al83–F85 and Al84–F100 parted"}, {"state": "the saddle", "is": "a saddle", "energy_eV": 0.92, "lengths_Å": {"C105–Al84": 1.99, "Si104–F85": 2.07, "Si104–C105": 2.55}, "angles_deg": {"Si104–C105–Al84": 155, "C105–Si104–F85": 71}, "imaginary_wavenumber_per_cm": 136, "stiff_vibrations_per_cm": [1425, 1457, 2982, 3098, 3171], "bonded_neighbours_Å": {"Al84": "F101 1.66, O86 1.79, O87 1.84, C105 1.99", "F85": "Al68 1.83, Si104 2.07", "Si104": "C113 1.85, C117 1.85, C109 1.88, F85 2.07", "C105": "H106 1.08, H108 1.09, H107 1.10, Al84 1.99"}, "bader_charges_e": {"Al84": 2.54, "F85": -0.9, "Si104": 2.87, "C105": -0.74}, "gap_eV": {"r²SCAN+rVV10": 4.26, "HSE06-D3(BJ)": 5.06}, "dipole_e_Å": -0.64, "other_bonds_since_the_reactants": "Al75–F100 formed, and Al83–F85 and Al84–F100 parted"}, {"state": "the path's end", "is": "a minimum", "energy_eV": -0.09, "lengths_Å": {"C105–Al84": 1.94, "Si104–F85": 1.71, "Si104–C105": 3.74}, "stiff_vibrations_per_cm": [1450, 1456, 3012, 3087, 3131], "bonded_neighbours_Å": {"Al84": "F101 1.66, O86 1.83, O87 1.86, C105 1.94", "F85": "Si104 1.71, Al68 2.01", "Si104": "F85 1.71, C113 1.84, C117 1.85, C109 1.85", "C105": "H107 1.09, H108 1.09, H106 1.10, Al84 1.94"}, "bader_charges_e": {"Al84": 2.53, "F85": -0.91, "Si104": 3.02, "C105": -0.72}, "gap_eV": {"r²SCAN+rVV10": 3.93, "HSE06-D3(BJ)": 4.8}, "dipole_e_Å": -0.72, "other_bonds_since_the_reactants": "Al75–F100 formed, and Al83–F85 and Al84–F100 parted"}, {"state": "the surface after the step", "is": "a minimum", "lengths_Å": {"C105–Al84": 1.94}, "stiff_vibrations_per_cm": [1439, 1446, 3015, 3079, 3093], "bonded_neighbours_Å": {"Al84": "F101 1.66, O86 1.83, O87 1.88, C105 1.94", "C105": "H106 1.09, H108 1.09, H107 1.09, Al84 1.94"}, "bader_charges_e": {"Al84": 2.53, "C105": -0.73}, "gap_eV": {"r²SCAN+rVV10": 3.63, "HSE06-D3(BJ)": 4.51}, "band_edges_from_the_vacuum_eV": {"r²SCAN+rVV10": {"highest_filled": -7.56, "lowest_empty": -3.93}, "HSE06-D3(BJ)": {"highest_filled": -8.25, "lowest_empty": -3.74}}, "dipole_e_Å": -1.37, "other_bonds_since_the_reactants": "Al75–F100 formed, and Al84–F100 parted"}, {"state": "the leaving gas", "is": "a molecule of SiC₃H₉F", "lengths_Å": {"Si104–F85": 1.61}, "bonded_neighbours_Å": {"F85": "Si104 1.61", "Si104": "F85 1.61, C109 1.86, C113 1.86, C117 1.86"}, "bader_charges_e": {"F85": -0.88, "Si104": 3.06}, "homo_lumo_gap_eV": {"r²SCAN+rVV10": 7.31, "HSE06-D3(BJ)": 7.63}}]}, "structures": {"about": "Positions in Å of the reacting groups and the atoms that hold them, with the vacuum along +z. The minima and saddles are r²SCAN+rVV10's. The slab is periodic in its plane, so two bonded atoms may be printed a cell apart.", "the path's start": "Al68 3.58 2.53 14.34; Al84 7.23 0.15 16.18; F85 3.59 1.46 15.70; O86 7.71 1.77 15.70; O87 6.49 -0.67 14.77; F101 8.25 -0.85 17.00; Si104 4.14 0.81 18.80; C105 5.61 0.40 17.59; H106 6.45 0.89 18.09; H107 5.65 -0.69 17.57; H108 5.18 0.88 16.69; C109 4.74 0.28 20.49; H110 5.63 0.83 20.79; H111 3.97 0.47 21.23; H112 4.97 -0.78 20.52; C113 2.64 -0.15 18.28; H114 2.81 -1.23 18.32; H115 1.80 0.09 18.94; H116 2.35 0.11 17.26; C117 3.89 2.65 18.71; H118 3.16 2.96 19.47; H119 4.82 3.20 18.90; H120 3.50 2.94 17.74", "the saddle": "Al68 3.58 2.55 14.41; Al84 7.11 0.17 16.26; F85 3.55 1.63 15.99; O86 7.71 1.75 15.67; O87 6.48 -0.69 14.76; F101 8.26 -0.82 16.93; Si104 3.16 1.23 17.99; C105 5.55 0.50 17.45; H106 5.78 0.17 18.46; H107 4.75 -0.10 17.01; H108 5.39 1.58 17.42; C109 3.64 0.66 19.71; H110 4.44 1.26 20.16; H111 2.74 0.81 20.32; H112 3.91 -0.39 19.76; C113 1.85 0.04 17.47; H114 2.11 -0.96 17.80; H115 0.93 0.34 17.99; H116 1.63 0.02 16.41; C117 2.87 3.05 18.17; H118 2.70 3.28 19.23; H119 3.72 3.65 17.83; H120 2.00 3.36 17.60", "the path's end": "Al68 3.60 2.59 14.36; Al84 7.29 -0.01 16.26; F85 3.60 2.01 16.28; O86 7.75 1.66 15.66; O87 6.50 -0.75 14.75; F101 8.61 -0.98 16.55; Si104 3.51 2.63 17.87; C105 5.95 -0.19 17.66; H106 5.87 -1.27 17.83; H107 4.96 0.13 17.35; H108 6.18 0.26 18.63; C109 5.26 3.10 18.23; H110 5.51 4.02 17.70; H111 5.38 3.30 19.30; H112 5.99 2.34 17.96; C113 2.75 1.24 18.82; H114 3.32 0.31 18.77; H115 2.63 1.53 19.86; H116 1.74 1.05 18.42; C117 2.45 4.14 17.96; H118 2.43 4.43 19.02; H119 2.87 4.98 17.40; H120 1.43 3.96 17.65"}, "notes_on_the_results": {"doubts": ["The path's start lies 0.67 eV above the adsorbed complex. No path up to it was converged, so a higher saddle may lie there.", "This path leaves the surface 0.49 eV above its lowest form, so its reaction energy, and any rise to its products, overstate what the exchange has to cost once the metal atom can move."]}, "run_times": ["search for a molecule's low forms with the learned potential OrbMol-v2, 2 runs (14 to 17 atoms): 22 to 34 s each on 8 vCPUs (AMD EPYC).", "search for the step's paths with the learned potential PET-MAD and D3(BJ) (120 atoms): 5,501 s on 16 vCPUs (AMD EPYC).", "r²SCAN+rVV10 relaxation in our DFT code, with the learned potential PET-MAD choosing the steps, 11 runs (103 to 120 atoms): 50 to 453 s each on 16 vCPUs (AMD EPYC, AMD EPYC 9755, Intel Xeon).", "r²SCAN+rVV10 single point in our DFT code, with a search for lower electronic states, 14 runs (103 to 120 atoms): 41 to 109 s each on 16 vCPUs (AMD EPYC, AMD EPYC 9755, Intel Xeon).", "r²SCAN+rVV10 relaxation of a molecule in our DFT code, with the learned potential PET-MAD choosing the steps, 3 runs (14 to 17 atoms): 24 to 29 s each on 8 vCPUs (AMD EPYC).", "r²SCAN+rVV10 single point of a molecule in our DFT code, with a search for lower electronic states, 5 runs (14 to 17 atoms): 28 to 81 s each on 8 vCPUs (AMD EPYC, Intel Xeon).", "r²SCAN+rVV10 search for saddles and their ends in our DFT code, with the learned potential PET-MAD choosing the steps (120 atoms): 838 s on 16 vCPUs (AMD EPYC).", "rev-vdW-DF2 single point of a molecule in our DFT code, with a search for lower electronic states, 4 runs (14 to 17 atoms): 20 to 41 s each on 8 vCPUs (AMD EPYC).", "RPBE single point of a molecule in our DFT code, with a search for lower electronic states, 4 runs (14 to 17 atoms): 11 to 24 s each on 8 vCPUs (AMD EPYC).", "HSE06-D3(BJ) single point of a molecule in our DFT code, with a search for lower electronic states, 3 runs (14 to 17 atoms): 30 to 52 s each on 8 vCPUs (AMD EPYC).", "ωB97M-V single point of a molecule in our DFT code, with a search for lower electronic states, 2 runs (14 to 17 atoms): 74 to 81 s each on 8 vCPUs (AMD EPYC).", "rev-vdW-DF2 single point in our DFT code, with a search for lower electronic states, 2 runs (103 to 106 atoms): 48 to 72 s each on 16 vCPUs (AMD EPYC, AMD EPYC 9755).", "RPBE single point in our DFT code, with a search for lower electronic states, 2 runs (103 to 106 atoms): 21 to 49 s each on 16 vCPUs (AMD EPYC, AMD EPYC 9755).", "HSE06-D3(BJ) single point in our DFT code, with a search for lower electronic states (103 atoms): 14 s on one H200.", "ωB97M-V single point in our DFT code, with a search for lower electronic states (103 atoms): 22 s on one H200.", "rev-vdW-DF2 single points on 4 structures in our DFT code, with a search for lower electronic states (120 atoms): 196 s on 16 vCPUs (Intel Xeon).", "RPBE single points on 4 structures in our DFT code, with a search for lower electronic states (120 atoms): 156 s on 16 vCPUs (AMD EPYC).", "HSE06-D3(BJ) single points on 4 structures in our DFT code, with a search for lower electronic states (120 atoms): 54 s on one H200.", "ωB97M-V single points on 4 structures in our DFT code, with a search for lower electronic states (120 atoms): 95 s on one H200.", "r²SCAN+rVV10 force constants by finite differences in our DFT code, 5 runs (103 to 120 atoms): 296 to 1,602 s each on 16 vCPUs (AMD EPYC, Intel Xeon).", "r²SCAN+rVV10 force constants by finite differences in our DFT code, 2 runs (14 to 17 atoms): 133 to 214 s each on 8 vCPUs (AMD EPYC).", "search for bound states with the learned potential PET-MAD and D3(BJ) (120 atoms): 460 s on 16 vCPUs (Intel Xeon).", "search for low forms with the learned potential PET-MAD and D3(BJ), 3 runs (99 to 106 atoms): 1,318 to 3,802 s each on 16 vCPUs (AMD EPYC).", "search for low forms with the learned potential PET-MAD and D3(BJ) (103 atoms): 2,153 s on 32 vCPUs (Intel Xeon).", "HSE06-D3(BJ) single point in our DFT code, with a search for lower electronic states (106 atoms): 19 s on one H100.", "ωB97M-V single point in our DFT code, with a search for lower electronic states (106 atoms): 27 s on one H100.", "r²SCAN+rVV10 relaxation of a molecule in our DFT code, with the learned potential OrbMol-v2 choosing the steps, 2 runs (14 to 17 atoms): 19 to 21 s each on 16 vCPUs (AMD EPYC).", "HSE06-D3(BJ) single point of a molecule in our DFT code, with a search for lower electronic states (17 atoms): 10 s on one H200.", "ωB97M-V single point of a molecule in our DFT code, with a search for lower electronic states, 2 runs (14 to 17 atoms): 18 s each on one H200.", "a run of our DFT code that needed more memory (14 atoms): 55 s on 8 vCPUs (AMD EPYC)."]}